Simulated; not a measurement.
{"formula": "RhAuZn", "space_group": "P6_3/mmc", "property": "relaxed structure and formation energy", "method": {"name": "r²SCAN", "program": "our DFT code", "known_error": "On alloys and other crystals with few anions or none in our tests, it missed measured formation enthalpies by 0.05 eV per atom and volumes by 1.5% on average. Its competing phases and elements may have used any of our builds. Put on one zero, their energies agreed within 0.13 meV per atom in nine of ten, but about one magnetic run in fifty ended in another state."}, "notes": ["A learned potential took the relaxation's first steps, and DFT finished it. No distortion of lower symmetry was looked for, except any that an order of spins or orbitals brings, so the crystal may be unstable against one.", "The values with spin–orbit coupling rest on a further run, with no atom moved. All the others leave it out. In our tests on six compounds, our DFT code and VASP differed by 0.01 eV per atom on average in the coupling's effect on the formation energy.", "The hull is built from a list of measured and predicted phases of these elements, in the same method. Most of those were relaxed by a learned potential and then loosely by DFT, which in a few left the potential's cell as it was.", "In our tests the cohesive energies of 22 transition metals missed by 0.4 eV per atom on average, and a compound carries its elements' errors in proportion.", "The states at the Fermi level are averaged over about 0.1 eV.", "The formation energy is relative to fcc Rh, fcc Au and hcp Zn.", "Our list of phases has no other structure of this formula, so none was compared."], "structure": {"cell": {"a": 4.381, "c": 5.369}, "sites": [["Rh", "2c", "1/3", "2/3", 0.25], ["Au", "2a", 0, 0, 0], ["Zn", "2d", "1/3", "2/3", 0.75]], "relaxed_in": "r²SCAN", "before_relaxation": {"source": "a calculated one from the Alexandria database", "space_group": "P6_3/mmc", "cell": {"a": 4.441, "c": 5.413}, "sites": [["Rh", "2c", "1/3", "2/3", 0.25], ["Au", "2a", 0, 0, 0], ["Zn", "2d", "1/3", "2/3", 0.75]]}}, "values": {"formation_energy_eV_per_atom": -0.205, "energy_above_hull_meV_per_atom": 91, "cohesive_energy_eV_per_atom": 3.65, "band_gap_eV": 0.0, "states_at_fermi_level_per_eV_per_atom": 0.16, "unenhanced_sommerfeld_coefficient_mJ_per_K2_per_mol_of_atoms": 0.38, "density_g_per_cm3": 13.59, "volume_Å3_per_atom": 14.87, "magnetic_order": "none", "formation_energy_with_spin_orbit_eV_per_atom": -0.217, "band_gap_with_spin_orbit_eV": 0.0, "states_at_fermi_level_with_spin_orbit_per_eV_per_atom": 0.17, "dimensions_of_bonding": 3, "is_polar": false, "nearest_neighbours_Å": {"Rh–Zn": 2.53, "Au–Au": 2.68}, "neighbours": {"Rh": "5 Zn (3 at 2.53 and 2 at 2.68 Å) and 6 Au at 2.86 Å", "Au": "2 Au at 2.68 Å, 6 Rh at 2.86 Å and 6 Zn at 2.86 Å", "Zn": "5 Rh (3 at 2.53 and 2 at 2.68 Å) and 6 Au at 2.86 Å"}, "shortest_distances_of_other_pairs_Å": {"Rh–Rh": 3.69, "Zn–Zn": 3.69}, "lowest_mixture_of_other_formulas": [{"formula": "Rh5AuZn6", "space_group": "Immm", "share_of_atoms": 0.667, "formation_energy_eV_per_atom": -0.444, "structure_is_from": "Alexandria"}, {"formula": "Au", "share_of_atoms": 0.278}, {"formula": "Rh", "share_of_atoms": 0.056}], "energy_above_that_mixture_meV_per_atom": 91}, "notes_on_the_results": {"notes": ["No lower state came from starting with parallel spins.", "Its electrons could fill whole bands, but these overlap the next by at least 1.65 eV."]}, "run_times": {"relaxation_and_ground_state": ["The learned potential PET-MAD, first guess at the structure, which DFT may not use (6 atoms): 16 s on 4 vCPUs (AMD EPYC).", "Our DFT code, r²SCAN single point, 5 runs (6 atoms): from 7 s (448 k-points, light settings) to 21 s (135 k-points, spin-polarised) on 4 vCPUs, summing to 59 s.", "Our DFT code, r²SCAN relaxation (6 atoms, 567 k-points, 5 steps): 13 s on 4 vCPUs (AMD EPYC).", "Our DFT code, r²SCAN single point with band energies (6 atoms, 648 k-points, bands at 201 k-points): 38 s on 4 vCPUs (Intel Xeon).", "Our DFT code, r²SCAN single point with density of states (6 atoms, 294 k-points, 2,352-point k-mesh for the density of states): 26 s on 4 vCPUs (Intel Xeon).", "Our DFT code, r²SCAN+SOC single point with density of states (6 atoms, 294 k-points, 2,352-point k-mesh for the density of states): 11 s on 16 vCPUs (AMD EPYC).", "Together these used 13 vCPU-minutes."]}}